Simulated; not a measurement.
{"formula": "K2U2HfSe6", "space_group": "C2/m", "property": "band gap", "method": {"name": "HSE06, without phonons or spin–orbit coupling", "program": "dft", "known_error": "We have no test on such magnets, and in our tests on four magnetic dioxides of actinides HSE06 missed the measured gap by 0.3 eV on average."}, "notes": ["The least direct gap is taken within one spin.", "HSE06 with spin–orbit coupling isn't set up here for magnets.", "Spin–orbit coupling, which is left out, splits a partly filled f shell, and may change this gap markedly.", "Coordinates of k are in the reciprocal axes of the conventional cell.", "The remaining notes are on the crystal's structure and ground state.", "A partly filled 5f shell has several states in r²SCAN, and a calculation can end in one that is up to 0.1 eV per atom above the lowest, with another gap and another ranking of the magnetic orders.", "The ground state's moments on uranium are the spins alone, without the orbital moments that spin–orbit coupling brings. The real moments on uranium, and their order, may be quite different, or they may vanish.", "r²SCAN puts the filled 5f levels of uranium too high and the empty ones too low, which can close a gap, and then makes its magnetic order unreliable.", "r²SCAN+rVV10 can give a metal moments that are too large, or that the real one lacks, and can choose the wrong order."], "caution": "The crystal's structure or ground state is in some doubt; see the notes after the results.", "values": {"band_gap_eV": 0.59, "gap_type": "indirect", "valence_top_at": "Γ", "conduction_bottom_at": "zone-boundary point k = (0, 1, 0)", "least_direct_gap_eV": 0.7, "least_direct_gap_at": "zone-boundary point k = (0, 1, 0)", "band_gap_with_spin_orbit_eV": null}, "structure": {"cell": {"a": 7.168, "b": 12.247, "c": 8.071, "beta": 107.66}, "sites": [["K", "4g", 0, 0.1724, 0], ["U", "4h", 0, 0.334, 0.5], ["Hf", "2c", 0, 0, 0.5], ["Se", "4i", 0.2374, 0, 0.2956], ["Se", "8j", 0.2266, 0.1549, 0.7053]], "relaxed_in": "r²SCAN+rVV10", "starting_structure": "a calculated one from the Alexandria database"}, "ground_state": {"method": "r²SCAN+rVV10", "program": "dft", "energy_above_hull_meV_per_atom": 20, "band_gap_eV": 0.0, "band_gap_with_spin_orbit_eV": 0.0, "magnetic_order": "ferromagnetic", "kind_of_order_is_decided_in_this_method": false}, "notes_on_the_results": {"notes": ["Both edges belong to the majority spin.", "The structure was relaxed as a metal's, since r²SCAN+rVV10 leaves it no gap.", "The remaining notes are on the crystal's structure and ground state.", "The magnetic order is undecided, since an order that lay near or below parallel spins in rougher runs has no final run on this structure.", "The ground state's bands, in r²SCAN+rVV10, touch or overlap only slightly, and that functional can close a real gap.", "Spin–orbit coupling takes the ground state's density of states at the Fermi level from 0.05 to 0.07 per eV per atom."]}, "run_times": {"this_property": ["HSE06 single point with band energies, 3 runs (11 atoms, 48 k-points, bands at 7 k-points, spin-polarised): 15 to 60 min each on 32 vCPUs (Intel Xeon), summing to 2.0 h.", "PBEsol+U single point, 2 runs (11 atoms, 8 k-points, spin-polarised): 20 s to 4.0 min each on 4 vCPUs (Intel Xeon).", "PBEsol+U search for the lowest filling of the orbitals (11 atoms, 8 k-points, spin-polarised, light settings): 2.4 min on 4 vCPUs (Intel Xeon).", "Together these used 63 vCPU-hours."]}}